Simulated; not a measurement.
{"formula": "Ba2CuSn2F14", "space_group": "C2/c", "property": "refractive index and optical absorption", "method": {"name": "r²SCAN by independent particles, moved to HSE06's gap, without excitons, local fields, phonons or spin–orbit coupling", "program": "dft", "known_error": "We have no test on magnets, and in our tests on 54 other crystals with direct gaps over 1.2 eV, it missed the refractive index measured below the gap by 3% on average."}, "notes": ["The onsets share the error of HSE06's gap. In our tests on 44 magnetic insulators of 3d metals, HSE06 missed the measured gap, mostly an edge of absorption, by 0.7 eV on average, and was usually too wide.", "Coordinates of k are in the reciprocal axes of the conventional cell.", "The remaining notes are on the crystal's structure and ground state.", "r²SCAN can choose the wrong magnetic order, or give one to a crystal that really has none."], "caution": "Some of these results are doubtful; see the notes after them.", "structure": {"cell": {"a": 14.307, "b": 5.305, "c": 15.385, "beta": 91.82}, "sites": [["Ba", "8f", 0.1795, 0.4236, 0.1263], ["Cu", "4a", 0, 0, 0], ["Sn", "8f", 0.1203, 0.4743, 0.3728], ["F", "8f", 0.0071, 0.4294, 0.6566], ["F", "8f", 0.0569, 0.0795, 0.1031], ["F", "8f", 0.082, 0.3082, 0.4842], ["F", "8f", 0.1302, 0.1881, 0.2952], ["F", "8f", 0.1403, 0.2215, 0.9481], ["F", "8f", 0.1802, 0.3269, 0.7798], ["F", "8f", 0.2497, 0.104, 0.5854]], "relaxed_in": "r²SCAN", "starting_structure": "a calculated one from the Materials Project"}, "values": {"refractive_index_at_long_wavelengths": 1.45, "electronic_permittivity": 2.11, "refractive_index_at_589_nm": 1.46, "refractive_index_at_589_nm_by_polarisation": {"along b": 1.45, "at 43° from a": 1.46, "at 44° from c": 1.47}, "birefringence_at_long_wavelengths": 0.017, "birefringence_at_589_nm": 0.018, "abbe_number": 100, "onset_of_direct_absorption_at_1_per_μm_eV": 7.02, "onset_above_band_gap_eV": 1.75, "onset_of_direct_absorption_at_10_per_μm_eV": 7.76, "direct_absorption_at_589_nm_per_μm": 0, "efficiency_of_an_ideal_solar_cell_0.5_μm_thick_by_direct_absorption_percent": 0.0}, "ground_state": {"method": "r²SCAN", "program": "dft", "energy_above_hull_meV_per_atom": 65, "magnetic_order": "ferromagnetic", "kind_of_order_is_decided_in_this_method": false}, "notes_on_the_results": {"notes": ["Every transition is moved up by 3.14 eV, which makes the least direct gap 5.27 eV, as in HSE06. That is also its band gap.", "The transition across r²SCAN's least direct gap, at the zone-boundary point k = (1, 0, 0), is forbidden or nearly so: its Kane energy 2|p|²/m is under 0.01 eV. No transition at that point up to 3.0 eV higher has a mean Kane energy of 1 eV.", "Direct absorption that is under 1 per μm, but can still matter in a thick piece, begins at the least direct gap of 5.27 eV.", "Some polarisation reaches 1 per μm at 7.01 eV, and each has done so by 7.27 eV. But they don't all reach it at once until 7.72 eV.", "Up to 12 eV, the mean ε₂, smoothed by 0.1 eV, has peaks of 0.56 at 7.9 eV and 1.0 at 10.8 eV.", "The shift exceeds the gap that it corrects, so the strength of the absorption near the edge is uncertain. Where that absorption is strong, the index is uncertain too, even at long wavelengths. In a magnet one shift for all transitions is crude, and those within an ion's own shell, which colour many such crystals, are missing.", "The remaining notes are on the crystal's structure and ground state.", "The magnetic order is undecided, since the lowest states are too close to rank with confidence.", "Without a U, the gap in r²SCAN of a compound with moments on an open d shell can be several times too narrow."]}, "run_times": {"this_property": ["HSE06 single point with band energies (38 atoms, 12 k-points, bands at 3 k-points, spin-polarised): 58 s on 32 vCPUs (AMD EPYC).", "r²SCAN single point with independent-particle optics (38 atoms, 80 k-points, 40-point k-mesh for the optics, 307 bands, k·p interpolation between the k-points, spin-polarised): 2.1 min on 16 vCPUs (AMD EPYC).", "r²SCAN single point with independent-particle optics (38 atoms, 80 k-points, 1 k-point for the optics, 76 empty bands, spin-polarised): 1.9 min on 16 vCPUs (AMD EPYC).", "Together these used 96 vCPU-minutes."]}}